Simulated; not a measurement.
{"formula": "Ge14Si17P", "space_group": "Pm", "property": "plasma frequency and Fermi velocity", "method": {"name": "r²SCAN", "program": "The DFT code and BoltzTraP2 26.3.1", "known_error": "In our tests on 28 metals, its plasma frequencies missed the measured ones by 13% in the median and were mostly too high, most of all in the magnets Fe and FeSn, at 1.7 and 2.6 times the measured."}, "notes": ["BoltzTraP2 interpolated the bands from 1656 irreducible k-points. The sums over the Fermi surface are at 300 K, without spin–orbit coupling. The plasma frequency is Drude's, unscreened. All electrons are taken to have one mean free path λ, which isn't calculated. Correlations that make electrons heavier are left out."], "structure": {"cell": {"a": 5.501, "b": 3.931, "c": 31.171, "beta": 90.03}, "sites": [["Ge", "1a", 0, 0, 0], ["Ge", "1a", -0.0004, 0, 0.2499], ["Ge", "1a", -0.0005, 0, 0.5013], ["Ge", "1a", 0.0077, 0, 0.7471], ["Ge", "1a", 0.0098, 0, 0.8759], ["Ge", "1a", 0.2487, 0, 0.5662], ["Ge", "1a", 0.2499, 0, 0.3148], ["Ge", "1a", 0.2613, 0, 0.8117], ["Ge", "1a", 0.2601, 0, 0.0638], ["Ge", "1b", 0.5098, 0.5, 0.3139], ["Ge", "1b", 0.5123, 0.5, 0.5671], ["Ge", "1b", 0.7495, 0.5, 0.8747], ["Ge", "1b", 0.7595, 0.5, 0.126], ["Ge", "1b", 0.7604, 0.5, 0.3791], ["Si", "1a", 0.0083, 0, 0.6301], ["Si", "1a", 0.0106, 0, 0.1268], ["Si", "1a", 0.0098, 0, 0.3787], ["Si", "1a", 0.2594, 0, 0.188], ["Si", "1a", 0.2601, 0, 0.4397], ["Si", "1a", 0.2601, 0, 0.9385], ["Si", "1a", 0.285, 0, 0.6877], ["Si", "1b", 0.4998, 0.5, 0.9383], ["Si", "1b", 0.5007, 0.5, 0.1884], ["Si", "1b", 0.5003, 0.5, 0.4412], ["Si", "1b", 0.5101, 0.5, 0.8102], ["Si", "1b", 0.5104, 0.5, 0.0625], ["Si", "1b", 0.7495, 0.5, -0.0002], ["Si", "1b", 0.7562, 0.5, 0.7482], ["Si", "1b", 0.75, 0.5, 0.2498], ["Si", "1b", 0.7505, 0.5, 0.5025], ["Si", "1b", 0.7685, 0.5, 0.63], ["P", "1b", 0.5076, 0.5, 0.6884]], "relaxed_in": "r²SCAN", "starting_structure": "a calculated one from the Open Quantum Materials Database"}, "values": {"plasma_frequency_eV": 1.66, "rms_fermi_velocity_1e5_m_per_s": 4.65, "resistivity_times_mean_free_path_1e-16_ohm_m2": 96.9, "lowest_plasma_frequency_eV": 0.61, "highest_plasma_frequency_eV": 2.42, "resistivity_times_mean_free_path_along_best_axis_1e-16_ohm_m2": 58.0, "resistivity_times_mean_free_path_along_worst_axis_1e-16_ohm_m2": 397}, "ground_state": {"method": "r²SCAN", "program": "dft", "energy_above_hull_meV_per_atom": 34, "magnetic_order": "none"}, "notes_on_the_results": {"notes": ["The plasma frequency is 2.42 eV along b, 1.42 along a and 0.61 along c, with a root mean square of 1.66. On their own k-mesh, these sums have 0.10 states per eV and atom at the Fermi level.", "The resistivity times λ is 58.0 × 10⁻¹⁶ Ω m² along b, 89.3 along a and 397 along c, with a harmonic mean of 96.9."]}, "run_times": {"this_property": ["r²SCAN single point with band energies, 10 runs (32 atoms, 60 k-points): from 32 s (bands at 35 k-points) to 6.9 min (bands at 828 k-points) on 16 vCPUs, summing to 44 min.", "BoltzTraP2, band interpolation and Boltzmann transport, 5 runs (32 atoms): from 3 s (7 bands, 35 irreducible k-points) to 12 s (9 bands, 1,656 irreducible k-points) on 4 vCPUs, summing to 29 s.", "Together these used 12 vCPU-hours."]}}